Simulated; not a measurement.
{"formula": "IrCuZn3", "space_group": "C2/m", "property": "plasma frequency and Fermi velocity", "method": {"name": "r²SCAN", "program": "The DFT code and BoltzTraP2 26.3.1", "known_error": "In our tests on 28 metals, its plasma frequencies missed the measured ones by 13% in the median and were mostly too high, most of all in the magnets Fe and FeSn, at 1.7 and 2.6 times the measured."}, "notes": ["BoltzTraP2 interpolated the bands from 1217 irreducible k-points. The sums over the Fermi surface are at 300 K, without spin–orbit coupling. The plasma frequency is Drude's, unscreened. All electrons are taken to have one mean free path λ, which isn't calculated. Correlations that make electrons heavier are left out."], "values": {"plasma_frequency_eV": 4.88, "rms_fermi_velocity_1e5_m_per_s": 7.42, "resistivity_times_mean_free_path_1e-16_ohm_m2": 16.6, "lowest_plasma_frequency_eV": 4.11, "highest_plasma_frequency_eV": 5.48, "resistivity_times_mean_free_path_along_best_axis_1e-16_ohm_m2": 13.1, "resistivity_times_mean_free_path_along_worst_axis_1e-16_ohm_m2": 22.8}, "structure": {"cell": {"a": 12.38, "b": 4.249, "c": 5.155, "beta": 101.02}, "sites": [["Ir", "4i", 0.1896, 0, 0.1355], ["Cu", "4i", 0.4033, 0, 0.5801], ["Zn", "4i", 0.0024, 0, 0.7503], ["Zn", "4i", 0.205, 0, 0.6387], ["Zn", "4i", 0.3948, 0, 0.0835]], "relaxed_in": "r²SCAN", "starting_structure": "a calculated one from the Alexandria database"}, "ground_state": {"method": "r²SCAN", "program": "dft", "energy_above_hull_meV_per_atom": 69, "magnetic_order": "none"}, "notes_on_the_results": {"notes": ["The plasma frequency is 5.48 eV along b, 4.95 at 2° from c and 4.11 at 2° from the normal to the bc plane, with a root mean square of 4.88. On their own k-mesh, these sums have 0.22 states per eV and atom at the Fermi level.", "The resistivity times λ is 13.1 × 10⁻¹⁶ Ω m² along b, 16.5 at 6° from c and 22.8 at 6° from the normal to the bc plane, with a harmonic mean of 16.6."]}, "run_times": {"this_property": ["r²SCAN single point with band energies, 5 runs (10 atoms, 384 k-points): from 17 s (bands at 163 k-points) to 49 s (bands at 1,217 k-points) on 16 vCPUs (Intel Xeon), summing to 2.2 min.", "BoltzTraP2, band interpolation and Boltzmann transport, 3 runs (10 atoms, 5 bands): from 11 s (163 irreducible k-points) to 14 s (1,217 irreducible k-points) on 4 vCPUs (AMD EPYC), summing to 36 s.", "Together these used 37 vCPU-minutes."]}}